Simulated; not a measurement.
{"formula": "K2AgSnBr6", "space_group": "I4/m", "property": "Mössbauer parameters", "of": {"nucleus": "119Sn"}, "method": {"name": "r²SCAN+rVV10", "program": "dft", "known_error": "In our tests its isomer shifts missed 27 measured ones by 0.12 mm/s on average, and its splittings were typically a quarter off, and too large for tin(II)."}, "notes": ["The parameters are for atoms at rest. Velocities are for the γ ray of 23.87 keV. The splitting has the sign of eQVzz, for the excited level's tabulated quadrupole moment Q of −132 mb (Stone, IAEA, INDC(NDS)-0833, 2021).", "The isomer shift is against CaSnO₃ or SnO₂, from the density at the nucleus by a straight line that is fitted to the measured shifts of 27 sites. How well it ranks similar crystals hasn't been tested.", "Spin–orbit coupling is left out, which can move the gradients at and beside Sn. In our tests it moved some heavy elements' by next to nothing, and Bi's in Bi₂Se₃ by over half."], "caution": "The crystal's structure or ground state is in some doubt; see the notes after the results.", "structure": {"cell": {"a": 7.559, "c": 11.11}, "sites": [["K", "4d", 0, 0.5, 0.25], ["Ag", "2a", 0, 0, 0], ["Sn", "2b", 0, 0, 0.5], ["Br", "4e", 0, 0, 0.251], ["Br", "8h", 0.1857, 0.3126, 0]], "relaxed_in": "r²SCAN+rVV10", "starting_structure": "a calculated one from the Open Quantum Materials Database"}, "values": {"sites": {"Sn": {"isomer_shift_mm_per_s": 2.94, "quadrupole_splitting_mm_per_s": null}}}, "ground_state": {"method": "r²SCAN+rVV10", "program": "dft", "energy_above_hull_meV_per_atom": 37, "magnetic_order": "none"}, "notes_on_the_results": {"notes": ["At Sn the calculation gives a quadrupole splitting of 0.00 mm/s, from Vzz = −0.012 along c (towards a neighbouring Br) and η = 0 (a coarser mesh of k-points changes it by 0.01 mm/s), with Vzz in 10²¹ V/m². The mesh changes the quadrupole splitting by more than its size, so it isn't given as a value.", "By Löwdin's projections, Sn's valence shell holds 1.63 s and 1.71 p electrons, of which the p orbital along the axis of Vzz holds 0.57 electrons, and the two across it 0.57 each on average. These counts move charge from anions to cations, so they compare only between sites with like neighbours, and to about 0.03 electron. In our tests an imbalance of under 0.2 electron followed the gradient poorly. In a few test crystals an s electron was worth about +3.6 mm/s of shift, and a p electron −0.4.", "The remaining notes are on the crystal's structure and ground state.", "In our runs, under 1% of the halogen-rich crystals that began from a measured structure were metals without moments. So the real crystal may distort, split its valences or take moments, and have a gap, though HSE06 seldom opened one in such a metal's own structure."]}, "run_times": {"this_property": ["r²SCAN+rVV10 single point with electric field gradients, 2 runs (10 atoms): 12 s (576 k-points) and 24 s (11×11×11 k-mesh) on 16 vCPUs (Intel Xeon).", "r²SCAN+rVV10 single point (10 atoms, 300 k-points): 17 s on 16 vCPUs (Intel Xeon).", "Together these used 14 vCPU-minutes."]}}